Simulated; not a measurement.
{"property": "core-level binding energies and their shifts (XPS)", "surface": "bare MgO(100)", "species": "Mo(CO)6 (hexacarbonylmolybdenum), adsorbed whole. 1 of its C is bonded to 1 O of the surface; 1 of its O is bonded to 4 Mg of the surface; 2 of its O are each bonded to 1 Mg of the surface. Within the slab 4 Mg–O bonds opened.", "structure_from": "r²SCAN+rVV10 in our DFT code relaxed it, after a search with a learned potential. It's the lowest structure found in which the adsorbate stays whole, and its reactions, which may lead lower, weren't searched for. In that functional it lies at -0.59 eV from the clean slab and the free adsorbate.", "series": ["Core levels after adsorption of compounds of Mo on bare MgO(100), changing the ligands", "Core levels after adsorption of Mo(CO)6 on bare oxides, changing the oxide"], "slab": "The slab was cut from the bulk crystal, with 3 planes, of which the lowest is held. Its back is bare and relaxed. Here its cell has 48 Mg, 54 O, Mo and 6 C in all, on 1.41 nm², which makes 0.71 of the added species per nm².", "definition": "A binding energy is the energy that takes one electron out of that atom's core shell, with the other electrons relaxed and the nuclei held, as in the main line of an X-ray photoelectron spectrum (XPS). It counts from the clean face's vacuum level, with the substrate's own lines held where they are on the clean face, as spectra are aligned in practice. A measured spectrum counts from the sample's Fermi level, and so lies several eV lower, so it's the distances between the lines here, the substrate's included, that compare with one. A shift is this line less the other, so that a positive one is a higher binding energy. Its initial-state part is the change in the depth of the shell's Kohn–Sham level without a hole, and its final-state part is the rest, which is negative where the hole is better screened. Satellites, multiplets and vibrations are left out.", "method": "Plane-wave PAW DFT in VASP 6.6.1, in r²SCAN, HSE06 and PBEsol, all on that one structure, with a cutoff of 450 eV, real-space projectors, Gaussian smearing of 0.05 eV, the Γ point, and the Coulomb kernel cut off across the vacuum. The PAW files are Mg_GW, O, Mo_sv and C. Each energy is the difference of two self-consistent total energies, with and without the hole (ΔSCF). The hole is spherical and has no spin, and the rest of the core is frozen. The runs have no spin. The electron leaves the slab. Our own classical correction turns the thin slab, with a hole in every cell, into a thick solid with one hole. It treats the hole as a charge in a layered dielectric (after Komsa and Pasquarello, Phys. Rev. Lett. 110, 095505, 2013), whose permittivity is the slab's own answer to a field in r²SCAN. With a hole the bands' fillings are held, with few or no empty bands, so VASP's warnings of too few bands and of their order are expected. The energy is minimised until a step gains under 3 meV, or for at most 16 steps (twice, if those still gain over 30), in PBEsol from the ground state's orbitals, and then in each other functional from the last one's. That aims at the state which grows out of the ground state, though where the hole pulls an empty level down, electrons can drift into it. Charges are Bader's, from critic2, and count the hole's own. They're only a rough guide to a shift, since a hole makes its atom's basin swell, and the border between two atoms of one element moves easily. So a species' gain of Bader electrons overstates what the hole draws from the slab, most of all where its atom is bonded to the surface. A bond here is a distance within about 0.4 Å of the sum of two covalent radii.", "scale": "", "known_errors": "Our lab check was on OH, water and small molecules on oxides, half of them on TiO₂. r²SCAN missed 14 measured shifts between two lines of one element in one sample by 0.30 eV on average, or 11% of their mean size (HSE06 by 0.31 eV and PBEsol by 0.29 eV), and by 1.1 at most, and had the right sign in 14 of the 14 of 0.2 eV or more. It missed 4 distances between lines of unlike elements by 0.34 eV on average, or 0.16% (HSE06 by 0.26 eV and PBEsol by 0.53 eV), and by 0.5 at most. That met our own marks. It had no case like this one, with such a species on this sort of substrate, so these values' errors may be larger. A transition metal's own line in a compound is less sure: r²SCAN missed 6 measured shifts of Ti, Cr, Fe and Co between gases by 0.45 eV on average, or 18% (HSE06 by 0.30 eV). The scale of Mo and Mg is set in a metallic crystal, and carries over to other materials less well. On such scales r²SCAN's binding energies of gases were off from measurements by -0.1 to +0.1 eV for Sn, -1.2 to -0.3 eV for Ti, -1.1 to -0.3 eV for Cr, +0.3 to +0.4 eV for Fe and +0.2 to +0.9 eV for Co (at most 0.3%), and no other element was tested. A distance between such a line and another element's has that error too, and shifts between like compounds should be surer. On the molecules by which we chose the PAW files, r²SCAN's shifts differed on average from those of all-electron PySCF, whose whole core relaxes, by 0.17 eV for Mo (3%; 4 molecules; 0.04 eV in the final-state part alone), 0.03 eV for O (2%; 8 molecules; 0.05 eV in the final-state part alone), 0.05 eV for C (1%; 10 molecules; 0.03 eV in the final-state part alone) and 0.29 eV for Mg (12%; 4 molecules; 0.07 eV in the final-state part alone). In tests on a few insulators and semiconductors, a line moved by 0.03 eV on average and 0.16 at most with the holes twice as far apart, at the same coverage (21 holes, in PBEsol); by 0.03 eV on average and 0.10 at most with a thicker slab (9 holes, in PBEsol); by 0.01 eV on average and 0.08 at most with a finer k-mesh (15 holes, in PBEsol); by 0.03 eV on average and 0.13 at most with a cutoff of 600 eV and exact projectors (9 holes, in r²SCAN). Between our thin slabs of one compound, the distance of the substrate's own lines from each other varies by up to about 0.4 eV (0.7 in SrTiO₃). No shift of a surface species from a free molecule was checked against measurements, and such a one also has the error of the face's vacuum level. The lines are for this coverage, and include the field of the species in the other cells. In three PBEsol tests outside metals, a quarter of the coverage moved a line by 0.14 to 0.37 eV, or 14 to 27% of the species' change to the vacuum level. A line also depends on its structure: bonds 0.02 Å shorter moved one molecule's Hf 4f by 0.22 eV.", "substrate": {"about": "Its own lines are of a hole on one atom near the clean slab's middle, which is only 2 Å under its outermost atoms, moved by their initial-state shifts to the mean of that element's atoms there.", "binding_energy_eV": {"Mg 2p3/2": {"r²SCAN": 53.14, "HSE06": 53.14, "PBEsol": 53.01}, "O 1s": {"r²SCAN": 533.87, "HSE06": 533.69, "PBEsol": 534.04}}, "electronic_permittivity_in_the_slab's_middle_in_r²SCAN": 3.1, "change_of_the_vacuum_level_from_the_clean_face's_in_r²SCAN_eV": 1.02}, "lines": [{"line": "Mo 3d5/2", "atom": "Mo1", "which_is": "Mo in Mo(CO)6, bonded to 6 C", "atoms_like_it_with_itself": 1, "bond_lengths_ang": {"C": [2.0, 2.01, 2.01, 2.07, 2.08, 2.29]}, "height_over_the_clean_face's_outermost_heavy_atom_ang": 3.3, "binding_energy_eV": {"r²SCAN": 232.7, "HSE06": 232.74, "PBEsol": 232.63}, "shifts": [{"from": "free Mo(CO)6's Mo bonded to 6 C", "eV": {"r²SCAN": -2.15, "HSE06": -2.11, "PBEsol": -2.16}, "initial-state_part_in_r²SCAN_eV": -1.24, "final-state_part_in_r²SCAN_eV": -0.91}], "in_r²SCAN": {"bader_charge_without_and_with_the_hole_e": [1.36, 1.07], "species'_gain_of_bader_electrons_with_the_hole": 0.15, "correction_for_the_hole's_images_already_included_eV": 2.36}}, {"line": "O 1s", "atom": "O2", "which_is": "O in Mo(CO)6, bonded to C, and to 4 Mg of the surface", "atoms_like_it_with_itself": 1, "bond_lengths_ang": {"C": [1.41], "surface Mg": [2.11, 2.26, 2.26, 2.35]}, "height_over_the_clean_face's_outermost_heavy_atom_ang": 0.3, "binding_energy_eV": {"r²SCAN": 536.08, "HSE06": 535.97, "PBEsol": 536.18}, "shifts": [{"from": "the substrate's own line", "eV": {"r²SCAN": 2.21, "HSE06": 2.28, "PBEsol": 2.14}, "initial-state_part_in_r²SCAN_eV": 2.48, "final-state_part_in_r²SCAN_eV": -0.27}, {"from": "free Mo(CO)6's O bonded to C", "eV": {"r²SCAN": -3.71, "HSE06": -3.82, "PBEsol": -3.61}, "initial-state_part_in_r²SCAN_eV": -2.65, "final-state_part_in_r²SCAN_eV": -1.06}], "in_r²SCAN": {"bader_charge_without_and_with_the_hole_e": [-1.42, -0.84], "species'_gain_of_bader_electrons_with_the_hole": 0.2, "correction_for_the_hole's_images_already_included_eV": 2.15}}, {"line": "C 1s", "atom": "C3", "which_is": "C in Mo(CO)6, bonded to O and Mo, and to O of the surface", "atoms_like_it_with_itself": 1, "bond_lengths_ang": {"O": [1.41], "Mo": [2.29], "surface O": [1.24]}, "height_over_the_clean_face's_outermost_heavy_atom_ang": 1.7, "doubt": "Its energy was slow to settle, probably as electrons drifted into a level that the hole pulls down. So every functional's value may include some or all of that transfer, and a measured line may be split, or lie higher. ", "binding_energy_eV": {"r²SCAN": 291.43, "HSE06": 291.71, "PBEsol": 291.48}, "shifts": [{"from": "free Mo(CO)6's C bonded to O and Mo", "eV": {"r²SCAN": -1.97, "HSE06": -2.06, "PBEsol": -1.92}, "initial-state_part_in_r²SCAN_eV": -0.86, "final-state_part_in_r²SCAN_eV": -1.11}], "in_r²SCAN": {"bader_charge_without_and_with_the_hole_e": [1.08, 0.31], "species'_gain_of_bader_electrons_with_the_hole": 0.83, "correction_for_the_hole's_images_already_included_eV": 2.26}}, {"line": "O 1s", "atom": "O4", "which_is": "O in Mo(CO)6, bonded to C, and to Mg of the surface", "atoms_like_it_with_itself": 2, "bond_lengths_ang": {"C": [1.16], "surface Mg": [2.35]}, "height_over_the_clean_face's_outermost_heavy_atom_ang": 2.3, "binding_energy_eV": {"r²SCAN": 537.49, "HSE06": 537.44, "PBEsol": 537.5}, "shifts": [{"from": "the substrate's own line", "eV": {"r²SCAN": 3.62, "HSE06": 3.74, "PBEsol": 3.46}, "initial-state_part_in_r²SCAN_eV": 3.82, "final-state_part_in_r²SCAN_eV": -0.2}, {"from": "free Mo(CO)6's O bonded to C", "eV": {"r²SCAN": -2.3, "HSE06": -2.36, "PBEsol": -2.29}, "initial-state_part_in_r²SCAN_eV": -1.31, "final-state_part_in_r²SCAN_eV": -0.99}], "in_r²SCAN": {"bader_charge_without_and_with_the_hole_e": [-1.23, -0.75], "species'_gain_of_bader_electrons_with_the_hole": 0.14, "correction_for_the_hole's_images_already_included_eV": 2.31}}, {"line": "O 1s", "atom": "O5", "which_is": "O in Mo(CO)6, bonded to C", "atoms_like_it_with_itself": 1, "bond_lengths_ang": {"C": [1.15]}, "height_over_the_clean_face's_outermost_heavy_atom_ang": 6.0, "binding_energy_eV": {"r²SCAN": 537.32, "HSE06": 537.3, "PBEsol": 537.34}, "shifts": [{"from": "the substrate's own line", "eV": {"r²SCAN": 3.45, "HSE06": 3.6, "PBEsol": 3.3}, "initial-state_part_in_r²SCAN_eV": 3.55, "final-state_part_in_r²SCAN_eV": -0.1}, {"from": "free Mo(CO)6's O bonded to C", "eV": {"r²SCAN": -2.47, "HSE06": -2.5, "PBEsol": -2.46}, "initial-state_part_in_r²SCAN_eV": -1.58, "final-state_part_in_r²SCAN_eV": -0.89}], "in_r²SCAN": {"bader_charge_without_and_with_the_hole_e": [-1.16, -0.69], "species'_gain_of_bader_electrons_with_the_hole": 0.16, "correction_for_the_hole's_images_already_included_eV": 2.44}}, {"line": "O 1s", "atom": "O6", "which_is": "O in Mo(CO)6, bonded to C", "atoms_like_it_with_itself": 2, "bond_lengths_ang": {"C": [1.14]}, "height_over_the_clean_face's_outermost_heavy_atom_ang": 4.3, "binding_energy_eV": {"r²SCAN": 537.98, "HSE06": 538.01, "PBEsol": 537.96}, "shifts": [{"from": "the substrate's own line", "eV": {"r²SCAN": 4.11, "HSE06": 4.31, "PBEsol": 3.92}, "initial-state_part_in_r²SCAN_eV": 4.13, "final-state_part_in_r²SCAN_eV": -0.02}, {"from": "free Mo(CO)6's O bonded to C", "eV": {"r²SCAN": -1.81, "HSE06": -1.79, "PBEsol": -1.84}, "initial-state_part_in_r²SCAN_eV": -1.0, "final-state_part_in_r²SCAN_eV": -0.81}], "in_r²SCAN": {"bader_charge_without_and_with_the_hole_e": [-1.14, -0.68], "species'_gain_of_bader_electrons_with_the_hole": 0.12, "correction_for_the_hole's_images_already_included_eV": 2.38}}, {"line": "C 1s", "atom": "C7", "which_is": "C in Mo(CO)6, bonded to O and Mo", "atoms_like_it_with_itself": 5, "bond_lengths_ang": {"O": [1.16], "Mo": [2.01]}, "height_over_the_clean_face's_outermost_heavy_atom_ang": 2.7, "doubt": "Its energy was slow to settle, probably as electrons drifted into a level that the hole pulls down. So every functional's value may include some or all of that transfer, and a measured line may be split, or lie higher. ", "binding_energy_eV": {"r²SCAN": 291.11, "HSE06": 291.45, "PBEsol": 291.13}, "shifts": [{"from": "free Mo(CO)6's C bonded to O and Mo", "eV": {"r²SCAN": -2.29, "HSE06": -2.31, "PBEsol": -2.27}, "initial-state_part_in_r²SCAN_eV": -1.1, "final-state_part_in_r²SCAN_eV": -1.19}], "in_r²SCAN": {"bader_charge_without_and_with_the_hole_e": [0.79, 0.21], "species'_gain_of_bader_electrons_with_the_hole": 0.15, "range_of_the_like_atoms'_initial-state_shifts_from_this_one_eV": [-0.32, 0.03], "correction_for_the_hole's_images_already_included_eV": 2.35}}, {"line": "Mg 2p3/2", "atom": "Mg8", "which_is": "surface Mg bonded to 4 O, and to O of the species", "atoms_like_it_with_itself": 3, "bond_lengths_ang": {"O": [2.0, 2.06, 2.06, 2.08], "species O": [2.26]}, "height_over_the_clean_face's_outermost_heavy_atom_ang": 0.0, "binding_energy_eV": {"r²SCAN": 54.09, "HSE06": 54.14, "PBEsol": 53.95}, "shifts": [{"from": "the substrate's own line", "eV": {"r²SCAN": 0.95, "HSE06": 0.99, "PBEsol": 0.94}, "initial-state_part_in_r²SCAN_eV": 0.8, "final-state_part_in_r²SCAN_eV": 0.15}], "in_r²SCAN": {"bader_charge_without_and_with_the_hole_e": [1.67, 2.26], "range_of_the_like_atoms'_initial-state_shifts_from_this_one_eV": [-0.16, 0.0], "correction_for_the_hole's_images_already_included_eV": 2.03}}, {"line": "O 1s", "atom": "O9", "which_is": "surface O bonded to Mg, and to C of the species", "atoms_like_it_with_itself": 1, "bond_lengths_ang": {"Mg": [2.1], "species C": [1.24]}, "height_over_the_clean_face's_outermost_heavy_atom_ang": 2.0, "binding_energy_eV": {"r²SCAN": 535.84, "HSE06": 535.77, "PBEsol": 535.92}, "shifts": [{"from": "the substrate's own line", "eV": {"r²SCAN": 1.97, "HSE06": 2.07, "PBEsol": 1.88}, "initial-state_part_in_r²SCAN_eV": 1.99, "final-state_part_in_r²SCAN_eV": -0.02}], "in_r²SCAN": {"bader_charge_without_and_with_the_hole_e": [-1.28, -0.77], "correction_for_the_hole's_images_already_included_eV": 2.23}}, {"line": "Mg 2p3/2", "atom": "Mg10", "which_is": "surface Mg bonded to 5 O, and to O of the species", "atoms_like_it_with_itself": 3, "bond_lengths_ang": {"O": [2.09, 2.09, 2.11, 2.14, 2.15], "species O": [2.39]}, "height_over_the_clean_face's_outermost_heavy_atom_ang": 0.0, "binding_energy_eV": {"r²SCAN": 53.8, "HSE06": 53.85, "PBEsol": 53.67}, "shifts": [{"from": "the substrate's own line", "eV": {"r²SCAN": 0.66, "HSE06": 0.71, "PBEsol": 0.66}, "initial-state_part_in_r²SCAN_eV": 0.48, "final-state_part_in_r²SCAN_eV": 0.18}], "in_r²SCAN": {"bader_charge_without_and_with_the_hole_e": [1.69, 2.29], "range_of_the_like_atoms'_initial-state_shifts_from_this_one_eV": [-0.02, 0.04], "correction_for_the_hole's_images_already_included_eV": 2.04}}, {"line": "Mg 2p3/2", "atom": "Mg11", "which_is": "surface Mg bonded to 5 O", "atoms_like_it_with_itself": 1, "bond_lengths_ang": {"O": [2.04, 2.06, 2.07, 2.07, 2.07]}, "height_over_the_clean_face's_outermost_heavy_atom_ang": -2.2, "binding_energy_eV": {"r²SCAN": 53.6, "HSE06": 53.62, "PBEsol": 53.44}, "shifts": [{"from": "the substrate's own line", "eV": {"r²SCAN": 0.46, "HSE06": 0.48, "PBEsol": 0.44}, "initial-state_part_in_r²SCAN_eV": 0.51, "final-state_part_in_r²SCAN_eV": -0.05}], "in_r²SCAN": {"bader_charge_without_and_with_the_hole_e": [1.66, 2.27], "correction_for_the_hole's_images_already_included_eV": 1.93}}], "agreement_of_the_functionals": {"shifts_whose_sign_they_agree_on": 15, "shifts_whose_sign_they_disagree_on": 0, "their_mean_span": "0.14 eV, or 6% of the shifts' mean size"}, "clean_face's_top_atoms'_binding_energies_in_r²SCAN_eV": ["O bonded to 5 Mg, 0.0 Å deep: 533.71", "Mg bonded to 5 O, 0.0 Å deep: 53.87"], "structure": {"about": "In Å, with z along the outward normal. The atoms with lines are numbered, and the rest of the species and the slab's nearest atoms follow.", "cell_ang": [[11.866, 0.0, 0.0], [0.0, 11.866, 0.0], [0.0, 0.0, 21.0]], "atoms": ["Mo1 0.00 0.00 0.00", "O2 1.02 0.96 -3.01", "C3 1.17 1.12 -1.62", "O4 -2.99 -0.21 -0.99", "O5 -1.18 -1.10 2.72", "O6 -0.51 3.02 0.96", "C7 0.03 -1.90 -0.64", "Mg8 -0.48 2.62 -3.37", "O9 2.02 1.96 -1.33", "Mg10 -0.38 -3.42 -3.29", "Mg11 1.10 1.05 -5.53", "O -0.11 -3.01 -0.95", "C 1.91 -0.17 0.80", "O 2.96 -0.31 1.23", "C -1.88 -0.05 -0.68", "C -0.76 -0.71 1.72", "C -0.29 1.95 0.65", "O -1.89 4.04 -3.34", "O 1.10 1.05 -7.57", "O -0.36 2.51 -5.43", "O 2.56 2.51 -5.40", "O -1.86 1.08 -3.37", "O -0.36 -0.41 -5.42", "O 2.56 -0.42 -5.43", "O 1.08 4.00 -3.35", "O 1.11 -4.90 -3.35", "O -1.87 -4.89 -3.33", "Mg 2.67 2.62 -3.22", "Mg -0.46 -0.51 -3.32", "O -1.88 -1.93 -3.35", "O 1.13 -1.91 -3.37", "O -0.38 -3.40 -5.44", "Mg 2.67 -0.54 -3.37", "Mg -3.37 -0.43 -3.29", "Mg -1.88 4.03 -5.46", "Mg 2.58 2.53 -7.53", "Mg -3.37 2.53 -3.38", "Mg -0.38 -0.44 -7.53", "Mg -0.38 2.53 -7.53", "Mg 2.58 -0.44 -7.53", "Mg -0.39 5.52 -3.37"]}, "run_times": ["the ground state of a slab in VASP, in PBEsol and then r²SCAN and then HSE06, with its answer to a field (109 atoms): 811 s on 16 vCPUs (AMD EPYC).", "a core hole of a slab in VASP, in PBEsol and then r²SCAN and then HSE06, 11 runs (109 atoms): 508 to 814 s each on 16 vCPUs (AMD EPYC, Intel Xeon)."]}